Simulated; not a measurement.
{"title": "CH₃* → CH₂* + H*, at two neighbouring top atoms (Si–CH₃ and bare Si) on otherwise H-covered 4H-SiC(0001)", "sort": "decomposition of an adsorbed fragment", "process": "epitaxy on 4H-SiC from the vapour, or its doping, pretreatment or contamination", "equation": "CH₃* → CH₂* + H*", "surface": "H-covered 4H-SiC(0001): the face that ends in Si. Each dangling bond bears H, except at the reacting site. The site is two neighbouring top atoms (Si and Si), of which the first bears CH₃ and the second nothing. What it costs to uncover a site isn't counted. In the equation, * marks a group on the surface.", "series": [{"series": "decomposition of an adsorbed fragment, as the reaction changes (crystal: 4H-SiC; face: (0001); cover of the other sites: H; site: two neighbouring top atoms; other atom's group: nothing)", "what_changes": "the reaction", "here": "CH₃* → CH₂* + H*, at two neighbouring top atoms (Si–CH₃ and bare Si)"}, {"series": "decomposition of an adsorbed fragment, as the face changes (reaction: CH₃* → CH₂* + H*; crystal: 4H-SiC; cover of the other sites: H; other atom's group: nothing)", "what_changes": "the face", "here": "(0001), at two neighbouring top atoms (Si–CH₃ and bare Si)"}], "method": {"slab": "The slab has 8 atomic layers, and was built at the bulk's r²SCAN+rVV10 lattice constants. Its lowest two layers are held, as is the underside's ending of H. The top's reconstruction and cover were chosen, and weren't tested against others. For this record DFT relaxed all but the 36 held atoms of the slab's 122 (Si₄₈C₄₉H₂₅), in a periodic cell of 10.65 by 10.65 Å at 120° (0.98 nm²) that is 25 Å high.", "dft": "Plane-wave PAW DFT in our DFT code, with a cutoff of 510 eV (around which the plane waves fade out), a 2×2 mesh of k-points shifted from Γ by 0.5 and 0.5 of a step, Gaussian smearing of 0.02 eV and a dipole correction. Structures were converged on r²SCAN+rVV10's own forces, to 0.03 eV/Å unless a doubt says otherwise, by our optimiser, in which a learned potential only chooses the next point. Each energy is then a single point with a search for lower electronic states, magnetic ones included. The values in HSE06-D3(BJ), rev-vdW-DF2, RPBE and ωB97M-V are such single points on r²SCAN+rVV10's structures, and not those methods' own minima or saddles. RPBE has no dispersion term, so can put a state that dispersion binds, as it does a large adsorbed molecule, far too high.", "search": "Paths were searched with the potential PET-MAD (PET-MAD-S 1.6, learned from r²SCAN without spin), with D3(BJ) added. From 1 choice of reacting atoms it relaxed 95 poses with the bonds half made, tried to climb from 1 of them to saddles, and drove the bonds from 10 other starts, and found 10 paths, repeats included. One of the lowest paths was then tried in DFT. Each saddle has a negative curvature in DFT, and was followed down on both sides. A lower path, or another reaction altogether, may exist.", "clusters": "A value “on a cluster” is the slab's in ωB97M-V, plus the named method's less ωB97M-V's on C4H13Si2, which is cut from each structure around the reacting atoms, with H on its 10 cut bonds. A gas is its own cluster. Those runs are our DFT code's, all-electron and scalar-relativistic, with the functionals in x2c-TZVPPall with added diffuse functions, and with no counterpoise correction. CCSD(T) is on restricted Hartree–Fock orbitals, with a frozen core and frozen natural orbitals, in x2c-TZVPPall, and MP2 adds the step to x2c-QZVPPall with diffuse functions, without extrapolating. Whatever the cluster leaves out, such as most of a molecule's binding by dispersion, stays the hybrid's. As a test of the cut, the change from r²SCAN+rVV10 to ωB97M-V in the barrier differs by 0.02 eV between cluster and slab, or 1% of that value.", "zero_point_terms": "They are harmonic, from the vibrations of 12 atoms at and around the reacting bonds, with all the others held. Each is for r²SCAN+rVV10's own states, and needn't suit a method whose value is between others.", "warnings": "The optimiser's points go through the program's interface for dynamics, which can warn of a trajectory's energy whenever the search jumps to an unrelated structure. A real change of electronic state at a given structure shows against its single point, and is then listed as a doubt."}, "known_errors": ["This sort of step missed our check against measurements. Against a barrier that we estimated from the measured lifetime of SiH₃ on Si(001) and an assumed prefactor, with zero-point terms added and the lowest of our mechanisms, r²SCAN+rVV10 was 0.34 eV too low (36% of its size). On the same structures the error was 0.34 eV (37%) in HSE06-D3(BJ), 0.53 eV (56%) in rev-vdW-DF2, 0.40 eV (43%) in RPBE.", "In 94 random steps of this kind, a second search with two to four times the tries found a path more than 0.1 eV lower, or one with no barrier, in 6, where barriers averaged 1.0 eV. Six slower ones hadn't ended, and neither search can find a mechanism that wasn't among its routes.", "On our structures, mostly of non-metals, VASP's single points repeated 133 of r²SCAN+rVV10's barriers to 0.008 eV on average (1% of their mean size), and 159 reaction energies to 0.012 eV (1%). A finer k-mesh moved such values by under 0.01 eV on average (under 1%), and by 0.17 eV at most.", "Energies are electronic ones, extrapolated to no smearing, with no zero-point, thermal or entropy terms and no spin–orbit coupling. They hold for this slab and coverage, and the slab's size wasn't varied for this case."], "reacting_bonds": {"site_and_mechanism": "the group's H moves to a surface Si atom that is two bonds from its site", "bonds_to_form": ["H122–Si1"], "bonds_to_break": ["C119–H122"]}, "outcome": "One saddle was found on the path.", "values": [{"quantity": "barrier", "definition": "The energy of the saddle less that of the surface before the step.", "eV": {"r²SCAN+rVV10": 1.36, "CCSD(T) on a cluster": 1.52, "HSE06-D3(BJ)": 1.39, "rev-vdW-DF2": 1.3, "RPBE": 1.36, "ωB97M-V": 1.48}, "agreement": "The slab's 4 methods with dispersion span 0.18 eV, or 13% of r²SCAN+rVV10's value.", "zero_point_term_to_add_eV": {"r²SCAN+rVV10": -0.16}}, {"quantity": "reverse barrier", "definition": "The energy of the saddle less that of the path's end.", "eV": {"r²SCAN+rVV10": 0.82, "CCSD(T) on a cluster": 0.99, "HSE06-D3(BJ)": 0.81, "rev-vdW-DF2": 0.66, "RPBE": 0.7, "ωB97M-V": 1.0}, "agreement": "The slab's 4 methods with dispersion span 0.34 eV, or 41% of r²SCAN+rVV10's value.", "zero_point_term_to_add_eV": {"r²SCAN+rVV10": -0.04}}, {"quantity": "reaction energy", "definition": "The energy of the path's end less that of the surface before the step. It's negative where the step releases energy. The product is the minimum in which this path ends, and may not be the lowest.", "eV": {"r²SCAN+rVV10": 0.54, "CCSD(T) on a cluster": 0.52, "HSE06-D3(BJ)": 0.58, "rev-vdW-DF2": 0.65, "RPBE": 0.66, "ωB97M-V": 0.49}, "agreement": "The slab's 4 methods with dispersion agree on the sign, and span 0.16 eV, or 30% of r²SCAN+rVV10's value. RPBE, without dispersion, has the same sign as r²SCAN+rVV10.", "zero_point_term_to_add_eV": {"r²SCAN+rVV10": -0.13}}], "rate_constants": {"about": "log₁₀ of rates in s⁻¹ over one saddle at one site, by harmonic transition-state theory. Each takes its method's energies, and r²SCAN+rVV10's quantum vibrations of the atoms that the zero-point terms cover, with those under 50 cm⁻¹ raised to that. The spread is that of the methods with dispersion. It isn't the whole error, since tunnelling, other paths, anharmonic motion and the other atoms' entropy are left out. None is given where a barrier is too low for the theory, or from a molecule that the method binds by under 3kT. They haven't been checked against measurements, and aren't rates of growth or etching.", "tables": [{"of": "From the surface before the step over the saddle.", "rates": [{"celsius": 1100, "log10_per_second": {"r²SCAN+rVV10": 8.4, "CCSD(T) on a cluster": 7.8, "HSE06-D3(BJ)": 8.2, "rev-vdW-DF2": 8.6, "RPBE": 8.4, "ωB97M-V": 7.9}, "spread_in_decades": 0.8}, {"celsius": 1350, "log10_per_second": {"r²SCAN+rVV10": 9.1, "CCSD(T) on a cluster": 8.6, "HSE06-D3(BJ)": 9.0, "rev-vdW-DF2": 9.3, "RPBE": 9.1, "ωB97M-V": 8.7}, "spread_in_decades": 0.7}, {"celsius": 1600, "log10_per_second": {"r²SCAN+rVV10": 9.6, "CCSD(T) on a cluster": 9.2, "HSE06-D3(BJ)": 9.5, "rev-vdW-DF2": 9.8, "RPBE": 9.6, "ωB97M-V": 9.3}, "spread_in_decades": 0.6}]}, {"of": "Backwards from the path's end over the saddle.", "rates": [{"celsius": 1100, "log10_per_second": {"r²SCAN+rVV10": 9.3, "CCSD(T) on a cluster": 8.7, "HSE06-D3(BJ)": 9.3, "rev-vdW-DF2": 9.9, "RPBE": 9.8, "ωB97M-V": 8.7}, "spread_in_decades": 1.2}, {"celsius": 1350, "log10_per_second": {"r²SCAN+rVV10": 9.8, "CCSD(T) on a cluster": 9.2, "HSE06-D3(BJ)": 9.8, "rev-vdW-DF2": 10.3, "RPBE": 10.2, "ωB97M-V": 9.2}, "spread_in_decades": 1.1}, {"celsius": 1600, "log10_per_second": {"r²SCAN+rVV10": 10.1, "CCSD(T) on a cluster": 9.6, "HSE06-D3(BJ)": 10.1, "rev-vdW-DF2": 10.5, "RPBE": 10.4, "ωB97M-V": 9.6}, "spread_in_decades": 0.9}]}]}, "states": {"about": "All of these are r²SCAN+rVV10's, unless a key names another method. An atom's number is its place in the cell, and a bonded neighbour is any atom within about 1.3 times the sum of the covalent radii, which at a saddle can be a mere contact. Energies count from the surface before the step, with any arriving gas far away. An imaginary wavenumber is from DFT's curvature along a direction that the optimiser's model gave, so its size is a lower limit. Stiff vibrations are the harmonic ones above 1300 cm⁻¹, of the atoms around the reacting bonds alone. Atoms' moments are Hirshfeld's. A slab's gap and edges are those of the whole thin slab at its k-points, surface states and underside included, so they aren't the material's own. Those points omit Γ, so they can overstate even the slab's gap, and serve only to compare states. The dipole is the whole cell's, and is positive where its positive end is on top.", "in_order": [{"state": "the surface before the step", "is": "a minimum", "energy_eV": 0.0, "lengths_Å": {"H122–Si1": 3.12, "C119–H122": 1.09}, "stiff_vibrations_per_cm": [1439, 1443, 3031, 3103, 3119], "bonded_neighbours_Å": {"Si1": "C23 1.88, C15 1.88, C13 1.88", "C119": "H121 1.09, H120 1.09, H122 1.09, Si5 1.87", "H122": "C119 1.09"}, "bader_charges_e": {"Si1": 2.16, "C119": -0.78, "H122": 0.02}, "moments_muB": {"cell": 1.0, "Si1": 0.58}, "gap_eV": {"r²SCAN+rVV10": 1.77, "HSE06-D3(BJ)": 2.2}, "band_edges_from_the_vacuum_eV": {"r²SCAN+rVV10": {"highest_filled": -5.13, "lowest_empty": -3.36}, "HSE06-D3(BJ)": {"highest_filled": -5.38, "lowest_empty": -3.18}}, "dipole_e_Å": -0.9}, {"state": "the path's start", "is": "a minimum", "energy_eV": 0.0, "lengths_Å": {"H122–Si1": 3.11, "C119–H122": 1.09}}, {"state": "the saddle", "is": "a saddle", "energy_eV": 1.36, "lengths_Å": {"H122–Si1": 1.69, "C119–H122": 1.65}, "angles_deg": {"C119–H122–Si1": 131}, "imaginary_wavenumber_per_cm": 1453, "stiff_vibrations_per_cm": [1383, 1398, 3113, 3196], "bonded_neighbours_Å": {"Si1": "H122 1.69, C15 1.87, C13 1.88, C23 1.90", "C119": "H120 1.09, H121 1.09, Si5 1.86", "H122": "Si1 1.69"}, "bader_charges_e": {"Si1": 2.55, "C119": -0.85, "H122": -0.37}, "moments_muB": {"cell": 1.0, "C119": 0.43, "Si1": 0.23}, "gap_eV": {"r²SCAN+rVV10": 1.6, "HSE06-D3(BJ)": 2.12}, "dipole_e_Å": -0.88}, {"state": "the path's end", "is": "a minimum", "energy_eV": 0.54, "lengths_Å": {"H122–Si1": 1.49, "C119–H122": 3.13}, "stiff_vibrations_per_cm": [1388, 2169, 3125, 3214], "bonded_neighbours_Å": {"Si1": "H122 1.49, C15 1.88, C23 1.88, C13 1.88", "C119": "H120 1.08, H121 1.09, Si5 1.84", "H122": "Si1 1.49"}, "bader_charges_e": {"Si1": 2.86, "C119": -0.84, "H122": -0.69}, "moments_muB": {"cell": 1.0, "C119": 0.7}, "gap_eV": {"r²SCAN+rVV10": 2.43, "HSE06-D3(BJ)": 3.1}, "dipole_e_Å": -0.88}]}, "structures": {"about": "Positions in Å of the reacting groups and the atoms that hold them, with the vacuum along +z. The slab is periodic in its plane, so two bonded atoms may be printed a cell apart. The minima and saddles are r²SCAN+rVV10's.", "the path's start": "Si1 1.77 0.00 15.22; Si5 1.77 3.07 15.29; C13 3.56 0.00 14.63; C15 0.88 1.55 14.63; C23 0.88 -1.55 14.62; C119 1.77 3.04 17.16; H120 2.46 3.78 17.58; H121 0.78 3.24 17.57; H122 2.08 2.06 17.53", "the saddle": "Si1 1.77 0.07 15.24; Si5 1.78 3.01 15.27; C13 3.56 0.01 14.63; C15 0.86 1.54 14.54; C23 0.90 -1.52 14.67; C119 1.84 2.50 17.05; H120 2.72 2.65 17.66; H121 0.93 2.48 17.64; H122 1.86 0.89 16.72", "the path's end": "Si1 1.77 0.00 15.25; Si5 1.78 3.08 15.28; C13 3.55 0.00 14.63; C15 0.89 1.54 14.63; C23 0.89 -1.54 14.62; C119 1.81 3.09 17.12; H120 2.72 2.97 17.69; H121 0.91 3.22 17.72; H122 1.78 -0.02 16.74"}, "run_times": ["relaxations with the learned potential PET-MAD and D3(BJ) (122 atoms): 48 s on 8 vCPUs (Intel Xeon).", "search for the step's paths with the learned potential PET-MAD and D3(BJ) (122 atoms): 290 s on 16 vCPUs (Intel Xeon).", "r²SCAN+rVV10 relaxation in our DFT code, with the learned potential PET-MAD choosing the steps (122 atoms): 179 s on 16 vCPUs (AMD EPYC).", "r²SCAN+rVV10 single point in our DFT code, with a search for lower electronic states, 4 runs (122 atoms): 92 to 126 s each on 16 vCPUs (AMD EPYC).", "r²SCAN+rVV10 search for saddles and their ends in our DFT code, with the learned potential PET-MAD choosing the steps (122 atoms): 609 s on 16 vCPUs (AMD EPYC).", "rev-vdW-DF2 single point in our DFT code, with a search for lower electronic states (122 atoms): 182 s on 16 vCPUs (Intel Xeon).", "RPBE single point in our DFT code, with a search for lower electronic states (122 atoms): 48 s on 16 vCPUs (AMD EPYC).", "HSE06-D3(BJ) single point in our DFT code, with a search for lower electronic states (122 atoms): 14 s on one H200.", "ωB97M-V single point in our DFT code, with a search for lower electronic states (122 atoms): 39 s on one H200.", "rev-vdW-DF2 single points on 2 structures in our DFT code, with a search for lower electronic states (122 atoms): 122 s on 16 vCPUs (AMD EPYC).", "RPBE single points on 2 structures in our DFT code, with a search for lower electronic states (122 atoms): 124 s on 16 vCPUs (AMD EPYC).", "HSE06-D3(BJ) single points on 2 structures in our DFT code, with a search for lower electronic states (122 atoms): 36 s on one H200.", "ωB97M-V single points on 2 structures in our DFT code, with a search for lower electronic states (122 atoms): 74 s on one H200.", "r²SCAN+rVV10 force constants by finite differences in our DFT code, 3 runs (122 atoms): 726 to 793 s each on 16 vCPUs (AMD EPYC).", "single points of a molecule or a capped cluster in HSE06-D3(BJ), ωB97M-V, r²SCAN+rVV10, in a triple-zeta basis, in our DFT code, 3 runs (19 atoms): 11 to 12 s each on 8 vCPUs (AMD EPYC).", "CCSD(T) of a molecule or a capped cluster in a triple-zeta basis, with MP2 in a quadruple-zeta one, in our DFT code, 3 runs (19 atoms): 94 to 106 s each on 16 vCPUs (AMD EPYC)."]}